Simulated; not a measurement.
{"formula": "Y3Ir2AuIn3", "space_group": "P-62m", "property": "electric field gradients and quadrupole couplings", "method": {"name": "r²SCAN", "program": "dft", "known_error": "These runs use's own PAW data, which differ from the ground state's."}, "notes": ["The gradients are for atoms at rest. Vzz is the tensor's principal value of largest size. A coupling is the size of eQVzz/h, for the isotope's tabulated quadrupole moment Q (Stone, IAEA, INDC(NDS)-0833, 2021).", "Spin–orbit coupling is left out, which can move the gradients at and beside Ir, Au and In. In our tests it moved some heavy elements' by next to nothing, and Bi's in Bi₂Se₃ by over half."], "caution": "Some of these results are doubtful; see the notes after them.", "values": {"sites": {"Y": {"Vzz_1e21_V_per_m2": 5.38, "asymmetry": 0.65}, "Ir": {"Vzz_1e21_V_per_m2": 34.1, "asymmetry": 0.0, "isotope": "191Ir", "quadrupole_coupling_size_MHz": 674, "highest_NQR_line_MHz": 337}, "Au": {"Vzz_1e21_V_per_m2": 12.4, "asymmetry": 0.0, "Vzz_axis": "along c", "isotope": "197Au", "quadrupole_coupling_size_MHz": 164, "highest_NQR_line_MHz": 81.8}, "In": {"Vzz_1e21_V_per_m2": -7.62, "asymmetry": 1.0, "isotope": "115In", "quadrupole_coupling_size_MHz": 142, "highest_NQR_line_MHz": 21.7}}}, "structure": {"cell": {"a": 7.635, "c": 3.867}, "sites": [["Y", "3f", 0.4092, 0, 0], ["Ir", "2d", "1/3", "2/3", 0.5], ["Au", "1a", 0, 0, 0], ["In", "3g", 0.7315, 0, 0.5]], "relaxed_in": "r²SCAN", "starting_structure": "a calculated one from the Open Quantum Materials Database"}, "ground_state": {"method": "r²SCAN", "program": "dft", "energy_above_hull_meV_per_atom": 23, "magnetic_order": "none"}, "notes_on_the_results": {"notes": ["By Löwdin's projections in the DFT code, Au's d orbitals hold 9.57 electrons, and dxy + dx²−y² − (dxz + dyz)/2 − dz² is +0.01, with z along the axis of Vzz. These counts move charge from anions to cations, so they compare only between sites with like neighbours, and to about 0.03 electron. A positive imbalance makes Vzz more positive, but uneven p orbitals, which aren't counted, often outweigh it.", "The gradient at Au is less sure than the known error says. Those of linear gold(I) were 11 to 38% too small, and those of square-planar gold(III) up to 1.9 mm/s off, most of all where the measured one is near zero.", "The gradient at Ir is less sure than the known error says.", "At Y, Ir and In, a coarser mesh of k-points may change the gradient by up to a quarter, or by 0.04 × 10²¹ V/m² where it is small.", "Where the asymmetry is near 1, Vzz's sign and axis say little."]}, "run_times": {"this_property": ["r²SCAN single point with electric field gradients (9 atoms, 2,541 k-points): 3.2 min on 4 vCPUs (Intel Xeon).", "r²SCAN single point with electric field gradients on a coarser k-mesh as a check (9 atoms, 1,377 k-points): 40 s on 4 vCPUs (Intel Xeon).", "r²SCAN single point (9 atoms, 637 k-points): 38 s on 4 vCPUs (AMD EPYC).", "Together these used 18 vCPU-minutes."]}}